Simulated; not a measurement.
{"formula": "Zr4Cu3Au", "space_group": "Pmm2", "property": "plasma frequency and Fermi velocity", "method": {"name": "r²SCAN", "program": "The DFT code and BoltzTraP2 26.3.1", "known_error": "In our tests on 28 metals, its plasma frequencies missed the measured ones by 13% in the median and were mostly too high, most of all in the magnets Fe and FeSn, at 1.7 and 2.6 times the measured."}, "notes": ["BoltzTraP2 interpolated the bands from 630 irreducible k-points. The sums over the Fermi surface are at 300 K, without spin–orbit coupling. The plasma frequency is Drude's, unscreened. All electrons are taken to have one mean free path λ, which isn't calculated. Correlations that make electrons heavier are left out.", "These are the figures of the magnetic order that is given, and can change much with that order."], "caution": "The crystal's structure or ground state is in some doubt; see the notes after the results.", "values": {"plasma_frequency_eV": 2.87, "rms_fermi_velocity_1e5_m_per_s": 2.52, "resistivity_times_mean_free_path_1e-16_ohm_m2": 16.3, "lowest_plasma_frequency_eV": 2.52, "highest_plasma_frequency_eV": 3.06, "resistivity_times_mean_free_path_along_best_axis_1e-16_ohm_m2": 13.3, "resistivity_times_mean_free_path_along_worst_axis_1e-16_ohm_m2": 22.6, "spin_polarisation_of_current_percent": 0}, "structure": {"cell": {"a": 3.302, "b": 4.17, "c": 10.564}, "sites": [["Zr", "1a", 0, 0, 0], ["Zr", "1b", 0, 0.5, 0.3213], ["Zr", "1c", 0.5, 0, 0.5142], ["Zr", "1d", 0.5, 0.5, 0.8042], ["Cu", "1a", 0, 0, 0.7305], ["Cu", "1b", 0, 0.5, 0.59], ["Cu", "1c", 0.5, 0, 0.2439], ["Au", "1d", 0.5, 0.5, 0.0923]], "relaxed_in": "r²SCAN", "starting_structure": "a calculated one from the Alexandria database"}, "ground_state": {"method": "r²SCAN", "program": "dft", "energy_above_hull_meV_per_atom": 53, "magnetic_order": "ferromagnetic", "kind_of_order_is_decided_in_this_method": false}, "notes_on_the_results": {"notes": ["The plasma frequency is 3.06 eV along b, 3.01 along a and 2.52 along c, with a root mean square of 2.87.", "The resistivity times λ is 13.3 × 10⁻¹⁶ Ω m² along b, 15.5 along a and 22.6 along c, with a harmonic mean of 16.3.", "The mean plasma frequency is 2.03 eV for the majority spin and 2.03 eV for the minority spin, which add in squares. In these sums the two spins have 0.43 and 0.47 states per eV and atom, with root-mean-square velocities of 2.58 and 2.46 × 10⁵ m/s. With one relaxation time, the current's spin polarisation is 0%.", "The remaining notes are on the crystal's structure and ground state.", "The magnetic order is undecided, since the lowest states are too close to rank with confidence. DFT often gives a metal weak moments that the real one lacks, so this one's may not be real."]}, "run_times": {"this_property": ["r²SCAN single point with band energies, 5 runs (8 atoms, 594 k-points, spin-polarised): from 44 s (bands at 630 k-points) to 76 s (bands at 320 k-points) on 16 vCPUs (AMD EPYC), summing to 5.1 min.", "BoltzTraP2, band interpolation and Boltzmann transport, 3 runs (8 atoms, 20 bands): from 5 s (100 irreducible k-points) to 6 s (630 irreducible k-points) on 4 vCPUs (Intel Xeon), summing to 16 s.", "Together these used 83 vCPU-minutes."]}}